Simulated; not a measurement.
{"formula": "BaAl4Sb2O12", "space_group": "I4/m", "property": "Seebeck coefficient against doping and temperature", "of": {"carriers": "electrons"}, "method": {"name": "Boltzmann equation at a constant relaxation time, on HSE06's bands with spin–orbit coupling, as our own script fitted them to its levels and r²SCAN's", "program": "The DFT code and BoltzTraP2 26.3.1", "known_error": "In our only tests with gaps over 1 eV in r²SCAN, on three oxides and TiCoSb, whose gaps reach 2.2 eV, it fell short of all 14 measured coefficients, typically by a third."}, "notes": ["BoltzTraP2 interpolated the bands from 60 k-points that symmetry leaves distinct, and misses further points near the edges by about 2 meV.", "Each mass is that of one parabolic band with as many electrons and the same conductivity or Seebeck coefficient.", "The values without an axis are for grains of all orientations side by side.", "While one sign of carrier conducts, the coefficient depends on how the relaxation time changes with energy, and not on its length. The second set of values has scattering in proportion to the density of states, which in doped crystals missed measurements by more, nearly always falling short, and sometimes had the wrong sign.", "The highest power factor is sought among the dopings of 10¹⁷ to 10²¹ per cm³ that give the coefficient the carriers' own sign, and leave the Fermi level within 0.5 eV of the gap.", "Doping only moves the Fermi level in the static crystal's bands, which is crude at 10²¹ per cm³. Phonon drag and polarons are left out, and whether the crystal can be so doped or so heated isn't calculated.", "The remaining notes are on the crystal's structure and ground state.", "The gap in r²SCAN is typically 20 to 30% too narrow, by our tests."], "caution": "Some of these results are doubtful; see the notes after them.", "structure": {"cell": {"a": 9.88, "c": 8.784}, "sites": [["Ba", "4e", 0, 0, 0.2153], ["Al", "16i", 0.1499, 0.3341, 0.1654], ["Sb", "8h", 0.1628, 0.6495, 0], ["O", "8h", 0.1495, 0.1997, 0], ["O", "8h", 0.1582, 0.4525, 0], ["O", "16i", 0.0382, 0.6688, 0.1743], ["O", "16i", 0.1564, 0.2024, 0.3315]], "relaxed_in": "r²SCAN", "starting_structure": "a calculated one from the Materials Project"}, "values": {"net_doping_per_cm3": [1e+18, 1e+19, 1e+20, 1e+21], "seebeck_coefficient_microvolt_per_K": {"300 K": [-388, -199, -62, null], "600 K": [-479, -284, -114, null], "900 K": [-533, -336, -155, null]}, "seebeck_coefficient_with_scattering_by_density_of_states_microvolt_per_K": {"300 K": [-337, -155, -36, null], "600 K": [-427, -234, -74, null], "900 K": [-478, -282, -106, null]}, "seebeck_coefficient_by_axis_microvolt_per_K": {"a": {"300 K": [-388, -198, -61, null], "600 K": [-478, -284, -114, null], "900 K": [-532, -336, -155, null]}, "c": {"300 K": [-388, -199, -62, null], "600 K": [-479, -284, -114, null], "900 K": [-534, -337, -156, null]}}, "conductivity_over_relaxation_time_1e18_per_ohm_m_s": {"300 K": [0.062, 0.62, 5.7, null], "600 K": [0.059, 0.59, 5.5, null], "900 K": [0.056, 0.56, 5.3, null]}, "conductivity_over_relaxation_time_by_axis_1e18_per_ohm_m_s": {"a": {"300 K": [0.059, 0.59, 5.4, null], "600 K": [0.057, 0.56, 5.3, null], "900 K": [0.054, 0.53, 5.0, null]}, "c": {"300 K": [0.068, 0.67, 6.3, null], "600 K": [0.065, 0.65, 6.1, null], "900 K": [0.062, 0.61, 5.8, null]}}, "fermi_level_above_the_conduction_band_bottom_eV": {"300 K": [-0.05, 0.02, 0.17, null], "600 K": [-0.16, -0.03, 0.15, null], "900 K": [-0.29, -0.1, 0.13, null]}, "conductivity_mass_in_electron_masses": {"300 K": [0.45, 0.46, 0.49, null], "600 K": [0.47, 0.48, 0.51, null], "900 K": [0.5, 0.5, 0.53, null]}, "seebeck_mass_in_electron_masses": {"300 K": [0.44, 0.44, 0.45, null], "600 K": [0.45, 0.45, 0.46, null], "900 K": [0.45, 0.45, 0.46, null]}, "highest_power_factor_over_relaxation_time_1e10_W_per_m_K2_s": {"300 K": 2.7, "600 K": 7.3, "900 K": 13}, "doping_at_that_power_factor_per_cm3": {"300 K": 3e+19, "600 K": 7e+19, "900 K": 1e+20}, "seebeck_coefficient_at_that_power_factor_microvolt_per_K": {"300 K": -131, "600 K": -136, "900 K": -142}, "gap_of_these_bands_eV": 5.46}, "ground_state": {"method": "r²SCAN", "program": "dft", "energy_above_hull_meV_per_atom": 0, "magnetic_order": "none"}, "notes_on_the_results": {"notes": ["The bands are r²SCAN's, corrected by a fit to HSE06's own levels at 34 k-points. Near the edges the fit misses a point that is left out of it by about 3 meV, on average.", "The bands have a gap of 5.46 eV, against a gap of 4.39 eV in r²SCAN with spin–orbit coupling.", "Within 0.3 eV of their bottom, the conduction bands have minima at Γ (one valley).", "A null Seebeck coefficient at one doping is where the Fermi level would lie over 0.5 eV beyond the gap, which wasn't calculated."]}, "run_times": {"this_property": ["r²SCAN+SOC single point with band energies, 4 runs (38 atoms, 3×3×3 k-mesh): from 21 s (bands at 4 k-points) to 61 s (bands at 45 k-points) on 16 vCPUs (AMD EPYC), summing to 2.5 min.", "Gaussian-process model of a hybrid's correction to the bands, 3 runs: 1 to 2 s each on 4 vCPUs (AMD EPYC), summing to 5 s.", "HSE06+SOC single point with band energies, 4 runs (38 atoms, 2×2×2 k-mesh, light settings): from 71 s (bands at 6 k-points) to 1.9 min (bands at 9 k-points) on 32 vCPUs, summing to 6.0 min.", "BoltzTraP2, band interpolation and Boltzmann transport (38 atoms, 22 bands, 60 irreducible k-points): 4 s on 4 vCPUs (AMD EPYC).", "BoltzTraP2, band interpolation and search for valleys (38 atoms, 22 bands, 60 irreducible k-points): 3 s on 4 vCPUs (AMD EPYC).", "Together these used 3.8 vCPU-hours."]}}